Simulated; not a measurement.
{"material": "amorphous SiO₂/largely crystalline HfO₂ with an oxide layer of 50% Ag and 50% Tl", "family": "dipole layers between amorphous silica and largely crystalline hafnia", "design": {"dopant": "Ag", "codopant": "Tl", "share": 50}, "added_cations_1e14_per_cm2": {"Ag": 3.63, "Tl": 3.63}, "method": "Learned potentials made this structure. NEP89 quenched the two films, and PET-MAD relaxed them, and then, with every mass set to 25 u, melted the middle of the stack at 5000 K, held it at 3200 K for 4.5 ps, cooled it to 1400 K in 9 ps and then to 100 K, and relaxed it. r²SCAN at 500 eV (PAW, Γ point, dipole correction) then relaxed it for up to 12 steps, towards 0.12 eV/Å. Atoms tagged 0 stayed where the potentials put them, and those tagged 2 moved as one body. The undoped stacks' and crystalline oxides' values were calculated beforehand in the DFT code, with the same PAW files. A threshold shift is the vacuum step of a blank, which is the same stack with a layer of HfO₂, less this stack's.", "check_against_measurements": "This method missed its check: for six elements, differences between mean shifts were 0.32 V off, where 0.25 was allowed and predicting no change gives 0.44. That supports a large change's direction, and not its size. The other quantities are unchecked. No measured shift was compared for Ag. No measured shift was compared for Tl.", "limits": "There is no silicon channel, gate metal or fixed charge, and the layer was put at the interface by hand. The potentials have no explicit long-range electrostatics. PET-MAD's energies favour large dipoles more than r²SCAN's do, so it probably exaggerates differences between layers. The slab's free faces can set its gap. The melt's height is fixed by an assumed volume for each oxide, which the added thickness mostly repeats.", "note": "This is one small glass. Its step scatters from glass to glass by 0.6 to 1.2 V, depending on the layer, so only the mean of many is a prediction. A state's shares are as the DFT code divides it among the atoms, and another division would give other shares.", "zero_of_the_shifts": "The blank only adds HfO₂ to HfO₂, which should shift nothing, yet its vacuum step lies 0.26 ± 0.05 V from that of the stack with no layer, for an unknown cause. So the zero of these shifts is unsure by about that much, and those from the blank were mostly more negative than the measured ones.", "threshold_shift_of_all_cells_V": {"mean": -0.949, "standard_error": 0.081, "cells": 123, "mean_from_the_stack_with_no_layer": -0.672}, "r2SCAN": {"vacuum_step_hafnia_less_silica_eV": -1.521, "slab_gap_eV": 2.738, "highest_filled_state_shares": {"Si": 0.01, "O": 0.4, "Hf": 0.02, "Tl": 0.08, "Ag": 0.49}, "lowest_empty_state_shares": {"Si": 0.01, "O": 0.28, "Hf": 0.03, "Tl": 0.43, "Ag": 0.25}, "threshold_shift_V": -0.095, "largest_force_left_eV_per_angstrom": 1.03, "dopants": {"Ag": {"effective_coordination_number": 2.43, "oxygen_bond_angstrom": 2.23, "share_of_its_oxygens_on_Si": 0.44, "share_of_its_oxygens_on_Hf": 0.56}, "Tl": {"effective_coordination_number": 3.51, "oxygen_bond_angstrom": 2.627, "share_of_its_oxygens_on_Si": 0.4, "share_of_its_oxygens_on_Hf": 0.67}}, "Si_O_Si_bridges": 47, "oxygens_on_one_Si": 3, "O_O_bonds": 0}, "structure_from_the_learned_potentials": {"cell_angstrom": [10.5, 10.5, 29.0], "elements": "Si O Si O O O O O O Si O O O O Si Si O Si O Si O O O O Si O Si Si O O Si O O Si Si Si O O O Si O Si O O O Si Si Si Si O O O O O O O O O O O Si Si O O Si O O Si O O O O Hf O O O O O O O O O O O Hf Hf Hf O Hf O O O O O Hf Hf O O Hf O Hf O O O Hf O O O O Hf Hf O O Hf O O O O Hf Hf O O Hf Hf O O Hf O O Hf O O O Hf Hf O O O Hf O Hf O Hf O Tl O Ag Tl O O Ag Tl Ag O Ag Tl", "tags": "111010101100101011100001100001100000100110101101111001101110001000011100111121222112111212221112212122221211222122212111211211122111122112212222111111111111", "positions_angstrom": [[5.225, 9.411, 11.641], [10.421, 0.767, 10.257], [1.449, 8.371, 10.832], [9.895, 1.526, 6.273], [4.915, 0.47, 11.229], [2.95, 8.216, 5.551], [4.189, 8.738, 12.636], [3.954, 6.67, 8.976], [8.022, 1.383, 12.027], [0.179, 0.282, 11.778], [7.539, 0.433, 5.504], [5.524, 9.154, 5.476], [1.455, 7.047, 11.798], [8.316, 4.594, 7.916], [7.917, 10.323, 11.664], [4.426, 3.384, 8.799], [4.457, 2.953, 10.324], [7.247, 4.358, 9.123], [3.33, 2.085, 12.543], [0.412, 2.685, 6.816], [1.203, 8.597, 7.462], [1.874, 0.763, 8.44], [1.94, 2.366, 6.4], [7.448, 5.534, 10.262], [8.37, 5.481, 11.628], [10.326, 4.081, 6.251], [7.068, 9.426, 5.946], [8.041, 10.284, 8.546], [0.317, 2.795, 8.445], [5.312, 8.606, 10.222], [1.786, 2.727, 12.417], [9.375, 7.399, 7.496], [2.1, 6.208, 7.045], [9.219, 7.242, 5.879], [4.06, 9.236, 6.205], [2.875, 1.327, 7.25], [0.581, 1.534, 12.698], [3.12, 4.274, 8.47], [8.546, 5.795, 5.554], [7.348, 2.788, 11.655], [6.728, 9.49, 12.348], [1.636, 7.568, 6.272], [8.052, 6.512, 12.817], [5.764, 4.244, 8.445], [7.396, 3.002, 10.046], [4.61, 2.009, 11.6], [8.265, 1.59, 6.381], [4.112, 8.254, 9.211], [1.006, 5.585, 11.165], [1.758, 2.446, 10.674], [7.718, 10.108, 10.087], [0.289, 7.352, 5.346], [3.415, 0.221, 6.206], [9.906, 5.53, 11.138], [0.15, 8.236, 9.84], [9.588, 9.929, 8.21], [5.885, 2.694, 12.352], [2.737, 8.695, 9.943], [9.375, 9.864, 12.236], [7.849, 1.303, 7.96], [10.303, 8.498, 8.26], [2.657, 5.803, 8.52], [1.485, 5.761, 9.628], [7.112, 9.356, 7.578], [8.732, 4.411, 6.372], [4.313, 8.902, 7.757], [8.168, 8.371, 5.345], [0.998, 1.726, 9.467], [1.339, 9.64, 11.863], [8.171, 3.992, 12.328], [4.19, 2.051, 7.896], [7.878, 3.098, 5.88], [4.153, 9.965, 17.41], [0.994, 3.693, 16.598], [3.772, 3.64, 16.501], [7.679, 4.124, 16.328], [0.741, 4.33, 23.654], [2.205, 3.94, 19.094], [4.242, 4.33, 23.655], [0.742, 9.579, 23.655], [9.494, 1.921, 21.645], [4.193, 0.686, 20.046], [5.17, 8.551, 16.593], [7.742, 9.578, 23.654], [9.378, 7.401, 19.448], [4.054, 4.713, 18.197], [5.988, 7.176, 19.492], [4.244, 9.579, 23.655], [2.651, 7.466, 19.37], [5.993, 9.896, 21.835], [5.991, 1.923, 21.645], [9.494, 9.896, 21.834], [3.738, 0.628, 15.749], [5.944, 5.624, 18.106], [2.31, 2.139, 15.896], [2.492, 8.428, 23.226], [4.239, 7.138, 23.592], [7.413, 2.995, 19.051], [9.493, 3.179, 23.227], [9.497, 1.024, 17.814], [4.243, 5.764, 22.125], [7.745, 4.329, 23.655], [7.745, 7.137, 23.595], [4.244, 1.889, 23.602], [0.743, 4.931, 18.088], [2.492, 4.648, 21.836], [4.484, 8.457, 19.244], [2.51, 1.236, 17.891], [9.493, 4.643, 21.832], [5.993, 3.178, 23.228], [9.493, 8.428, 23.226], [5.787, 0.636, 17.773], [0.743, 7.137, 23.599], [4.244, 0.517, 22.129], [2.487, 7.174, 21.641], [4.128, 6.003, 19.974], [0.743, 1.888, 23.601], [2.555, 6.163, 17.815], [7.907, 4.74, 18.182], [0.764, 10.498, 17.902], [2.494, 1.926, 21.647], [2.341, 9.076, 18.088], [9.259, 1.947, 19.491], [2.493, 3.18, 23.23], [0.763, 1.059, 19.858], [10.305, 8.909, 18.701], [2.724, 2.106, 19.628], [5.994, 4.646, 21.837], [5.994, 7.172, 21.643], [5.996, 1.592, 19.49], [7.778, 5.914, 20.011], [9.771, 3.816, 18.923], [7.741, 0.669, 20.066], [7.744, 0.514, 22.128], [0.742, 5.766, 22.125], [0.926, 0.607, 15.974], [4.583, 3.102, 19.277], [7.743, 1.887, 23.597], [0.744, 0.516, 22.128], [0.78, 6.366, 19.86], [7.745, 5.763, 22.126], [9.496, 7.171, 21.643], [5.993, 8.429, 23.225], [2.494, 9.9, 21.838], [7.587, 9.498, 16.808], [9.47, 6.13, 17.832], [5.88, 2.779, 16.321], [9.647, 7.852, 14.042], [1.595, 4.412, 12.111], [1.836, 3.007, 14.127], [4.81, 8.383, 14.596], [9.426, 2.174, 15.316], [7.718, 5.303, 14.609], [7.554, 8.248, 18.939], [2.883, 10.305, 13.852], [2.65, 5.311, 14.641]]}, "structure_after_r2SCAN": {"cell_angstrom": [10.5, 10.5, 29.0], "elements": "Si O Si O O O O O O Si O O O O Si Si O Si O Si O O O O Si O Si Si O O Si O O Si Si Si O O O Si O Si O O O Si Si Si Si O O O O O O O O O O O Si Si O O Si O O Si O O O O Hf O O O O O O O O O O O Hf Hf Hf O Hf O O O O O Hf Hf O O Hf O Hf O O O Hf O O O O Hf Hf O O Hf O O O O Hf Hf O O Hf Hf O O Hf O O Hf O O O Hf Hf O O O Hf O Hf O Hf O Tl O Ag Tl O O Ag Tl Ag O Ag Tl", "tags": "111010101100101011100001100001100000100110101101111001101110001000011100111121222112111212221112212122221211222122212111211211122111122112212222111111111111", "positions_angstrom": [[5.145, 9.498, 11.807], [10.388, 0.795, 10.239], [1.412, 8.424, 10.801], [9.895, 1.526, 6.273], [4.724, 0.542, 11.421], [2.95, 8.216, 5.551], [4.237, 8.867, 12.957], [3.954, 6.67, 8.976], [8.015, 1.498, 12.009], [0.159, 0.317, 11.762], [7.539, 0.433, 5.504], [5.524, 9.154, 5.476], [1.468, 7.086, 11.721], [8.316, 4.594, 7.916], [7.884, 10.434, 11.651], [4.426, 3.384, 8.799], [4.458, 2.959, 10.324], [7.234, 4.398, 9.103], [3.28, 2.394, 12.649], [0.412, 2.685, 6.816], [1.203, 8.597, 7.462], [1.874, 0.763, 8.44], [1.94, 2.366, 6.4], [7.384, 5.627, 10.174], [8.276, 5.639, 11.549], [10.326, 4.081, 6.251], [7.068, 9.426, 5.946], [8.041, 10.284, 8.546], [0.317, 2.795, 8.445], [5.168, 8.675, 10.376], [1.693, 2.849, 12.321], [9.375, 7.399, 7.496], [2.1, 6.208, 7.045], [9.219, 7.242, 5.879], [4.06, 9.236, 6.205], [2.875, 1.327, 7.25], [0.596, 1.561, 12.662], [3.12, 4.274, 8.47], [8.546, 5.795, 5.554], [7.321, 2.902, 11.655], [6.695, 9.641, 12.385], [1.636, 7.568, 6.272], [7.853, 6.758, 12.614], [5.764, 4.244, 8.445], [7.401, 3.072, 10.048], [4.531, 2.126, 11.681], [8.265, 1.59, 6.381], [4.085, 8.274, 9.234], [0.917, 5.693, 11.039], [1.808, 2.388, 10.644], [7.667, 10.164, 10.084], [0.289, 7.352, 5.346], [3.415, 0.221, 6.206], [9.821, 5.699, 11.112], [0.099, 8.269, 9.844], [9.588, 9.929, 8.21], [5.864, 2.779, 12.366], [2.675, 8.726, 9.879], [9.332, 9.943, 12.222], [7.849, 1.303, 7.96], [10.303, 8.498, 8.26], [2.657, 5.803, 8.52], [1.387, 5.837, 9.505], [7.112, 9.356, 7.578], [8.732, 4.411, 6.372], [4.313, 8.902, 7.757], [8.168, 8.371, 5.345], [0.991, 1.715, 9.452], [1.315, 9.678, 11.833], [8.083, 4.172, 12.298], [4.19, 2.051, 7.896], [7.878, 3.098, 5.88], [2.875, 10.656, 17.711], [-0.212, 4.4, 16.169], [2.584, 4.142, 16.429], [6.344, 4.88, 16.02], [-0.624, 5.135, 23.363], [0.796, 4.676, 18.764], [2.878, 5.136, 23.363], [-0.623, 10.385, 23.363], [8.129, 2.726, 21.354], [2.874, 1.431, 19.699], [4.016, 9.024, 17.225], [6.377, 10.384, 23.362], [8.015, 8.115, 19.182], [2.728, 5.46, 17.95], [4.576, 8.095, 18.978], [2.879, 10.384, 23.363], [1.233, 8.133, 19.158], [4.628, 10.701, 21.543], [4.626, 2.728, 21.354], [8.129, 10.701, 21.542], [2.51, 0.971, 15.766], [4.584, 6.353, 17.752], [1.25, 2.588, 15.728], [1.127, 9.234, 22.934], [2.874, 7.944, 23.301], [6.09, 3.816, 18.778], [8.129, 3.984, 22.936], [8.15, 1.721, 17.584], [2.878, 6.569, 21.833], [6.38, 5.135, 23.364], [6.38, 7.942, 23.304], [2.879, 2.694, 23.31], [-0.58, 5.637, 17.643], [1.127, 5.453, 21.545], [2.967, 9.302, 19.407], [1.26, 1.85, 17.745], [8.129, 5.448, 21.541], [4.628, 3.984, 22.936], [8.129, 9.233, 22.934], [4.53, 1.431, 17.573], [-0.622, 7.942, 23.307], [2.879, 1.322, 21.838], [1.122, 7.98, 21.349], [2.774, 6.771, 19.655], [-0.621, 2.694, 23.309], [1.21, 6.869, 17.505], [6.555, 5.536, 17.862], [-0.548, 11.199, 17.714], [1.13, 2.732, 21.355], [0.991, 9.744, 17.89], [7.923, 2.746, 19.214], [1.128, 3.986, 22.938], [-0.592, 1.833, 19.597], [8.96, 9.614, 18.413], [1.378, 2.917, 19.374], [4.629, 5.452, 21.545], [4.629, 7.977, 21.351], [4.678, 2.473, 19.246], [6.382, 6.714, 19.66], [8.447, 4.55, 18.497], [6.391, 1.502, 19.792], [6.379, 1.319, 21.836], [-0.623, 6.571, 21.833], [-0.346, 1.314, 15.82], [3.202, 3.935, 19.175], [6.378, 2.692, 23.305], [-0.621, 1.321, 21.836], [-0.585, 7.074, 19.602], [6.38, 6.568, 21.834], [8.131, 7.977, 21.351], [4.628, 9.234, 22.933], [1.129, 10.705, 21.546], [6.469, 10.428, 16.744], [8.139, 6.896, 17.503], [4.747, 3.293, 16.013], [9.036, 8.169, 14.208], [1.533, 4.472, 11.847], [1.434, 3.36, 13.935], [4.415, 8.647, 15.125], [8.267, 2.926, 15.195], [6.881, 5.867, 14.294], [6.27, 9.128, 18.823], [2.851, 10.488, 13.862], [1.86, 5.715, 14.448]]}, "run_times": ["melt and quench of 2 cells with the learned potential PET-MAD, 64 runs (156 atoms): 1,989 to 6,281 s each on 4 vCPUs (AMD EPYC, Intel Xeon).", "r²SCAN relaxation, 124 runs (156 atoms): 122 to 889 s each on 16 vCPUs (AMD EPYC, Intel Xeon).", "HSE06 single point, 4 runs (156 atoms): 450 to 810 s each on 16 vCPUs (AMD EPYC, Intel Xeon)."]}